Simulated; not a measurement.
{"formula": "C5H8N6O", "space_group": "P-1", "property": "band gap under pressure", "method": {"name": "r²SCAN+rVV10, from cells of slightly less and more volume with the shape and atoms relaxed, at 0 K", "program": "dft", "known_error": "In our tests of r²SCAN on nine mostly stiff crystals without moments, the gap's dE/d ln V was on average 1.0 eV from the measured one and its dE/dP 7 meV per GPa, though a soft crystal's error per GPa can be many times that."}, "notes": ["Its molecules, chains or layers are only weakly bound to one another, so the modulus, and any slope per GPa, is rough.", "The remaining notes are on the crystal's structure and ground state.", "In a crystal of molecules, the gap in r²SCAN+rVV10 was typically 35 to 45% narrower than by G₀W₀ in our tests."], "caution": "Some of these results are doubtful; see the notes after them.", "structure": {"cell": {"a": 7.133, "b": 6.807, "c": 7.424, "alpha": 98.71, "beta": 96.86, "gamma": 104.2}, "sites": [["C", "2i", 0.0187, 0.243, 0.4542], ["C", "2i", 0.0906, 0.7545, 0.3997], ["C", "2i", 0.1373, 0.2036, 0.2051], ["C", "2i", 0.1878, 0.4655, 0.7899], ["C", "2i", 0.2142, 0.3554, 0.4961], ["H", "2i", 0.156, 0.1595, 0.0638], ["H", "2i", 0.1718, 0.5967, 0.0498], ["H", "2i", 0.2664, 1.0143, 0.8024], ["H", "2i", 0.3436, 0.9469, 0.5474], ["H", "2i", 0.3524, 0.8683, 0.3138], ["H", "2i", 0.3938, 0.6857, 0.9771], ["H", "2i", 0.3798, 0.2301, 0.772], ["H", "2i", 0.4309, 0.3936, 0.3185], ["O", "2i", 0.401, 0.1051, 0.8087], ["N", "2i", 0.0024, 0.6413, 0.2338], ["N", "2i", 0.027, 0.852, 0.7295], ["N", "2i", 0.267, 0.5735, 0.9612], ["N", "2i", 0.2794, 0.8589, 0.4224], ["N", "2i", 0.288, 0.3283, 0.3356], ["N", "2i", 0.3081, 0.4665, 0.6619]], "relaxed_in": "r²SCAN+rVV10", "starting_structure": "a measured one from the Crystallography Open Database"}, "values": {"gap_slope_with_pressure_meV_per_GPa": -63.8, "gap_slope_with_log_volume_eV": 0.91, "least_direct_gap_slope_with_log_volume_eV": 0.3, "hydrostatic_bulk_modulus_GPa": 14.2}, "ground_state": {"method": "r²SCAN+rVV10", "program": "dft", "energy_above_hull_meV_per_atom": 79, "band_gap_eV": 3.36, "magnetic_order": "none"}, "notes_on_the_results": {"notes": ["With 2% less and more volume (steps of 0.02 in ln V), and the shape and atoms relaxed, the pressure changes by +0.30 and −0.26 GPa, which is a bulk modulus of 14.2 GPa. Each 1% of volume changes a by 0.43%, b by 0.49% and c by 0.26%, and the angles too.", "The r²SCAN+rVV10 gap changes by −18 meV when squeezed and by +18 meV when stretched, so dE/d ln V is 0.91 eV and dE/dP is −63.8 meV per GPa.", "The least direct gap changes by −6 meV when squeezed and by +6 meV when stretched, so its dE/d ln V is 0.30 eV and its dE/dP is −21.2 meV per GPa.", "A slope of under 1 eV in the volume is within the method's error, so even its sign is unsure.", "The remaining notes are on the crystal's structure and ground state.", "Learned potentials relaxed some other structures of this formula and put them higher, and DFT didn't calculate them, so one may still be lower."]}, "run_times": {"this_property": ["r²SCAN+rVV10 relaxation in a fixed cell, 11 runs (40 atoms, 144 k-points): from 25 s (4 steps) to 2.0 min (9 steps) on 16 vCPUs (Intel Xeon), summing to 13 min.", "r²SCAN+rVV10 single point with band energies, 3 runs (40 atoms, 36 k-points, bands at 79 k-points): 9 to 14 s each on 16 vCPUs (Intel Xeon), summing to 34 s.", "Together these used 3.5 vCPU-hours."]}}